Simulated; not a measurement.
{"formula": "BaLa2In2O7", "space_group": "P4_2/mnm", "property": "point defect", "of": {"defect": "N on O's site", "site": ["O", "8h", 0, 0.5, 0.1131]}, "method": {"name": "DD-RSH-CAM supercell at one k-point, with the atoms held where r²SCAN left them after a search in PBEsol, and corrected for its size", "program": "VASP 6.6.1, with our DFT code for the band gap and the permittivities, and pydefect 0.10.1 for the correction", "known_error": "Four deep acceptors' levels were 0.4 to 1.2 eV deeper than measured."}, "notes": ["Charges from +3 to −1 were calculated, in a supercell of 96 atoms whose images lie 8.4 Å apart. There, at one mean-value k-point, away from Γ, VASP relaxed 20 defect structures with PBEsol, and then, with r²SCAN, the best at each charge that the defect held. A relaxation stops, often at its first step in the second functional, once it is predicted to gain under 4 meV more in the first or 8 meV in the second, and that gain is counted. One that runs out of steps may have up to 50 meV left. The size correction (after Kumagai and Oba) uses a static permittivity of 22. Of three sites it is on the one that is lowest at a charge of −1, by 0.12 and 0.33 eV in PBEsol. Its other charges were started only there, and on another site its levels may differ. Of the five sites that O has, only three were calculated.", "The exact exchange is cut off at 7.1 Å, the radius of a sphere of the supercell's volume, but the nearest images lie only 8.4 Å apart. A bond's or an ion's electrons spread over an Å or two, so they partly exchange with their own copies, which lowers the valence band, and can put a level in DD-RSH-CAM too high in the gap by perhaps 0.2 eV.", "The remaining notes are on the crystal's structure and ground state.", "The gap in r²SCAN is typically 20 to 30% too narrow, by our tests."], "caution": "Some of these results are doubtful; see the notes after them.", "structure": {"cell": {"a": 5.942, "c": 20.798}, "sites": [["Ba", "4f", 0.2421, 0.2421, 0], ["La", "8j", 0.2257, 0.2257, 0.1846], ["In", "8j", 0.2424, 0.2424, 0.3989], ["O", "4e", 0, 0, 0.0914], ["O", "4e", 0, 0, 0.3679], ["O", "4g", 0.2969, 0.7031, 0], ["O", "8h", 0, 0.5, 0.1131], ["O", "8j", 0.3136, 0.3136, 0.29]], "relaxed_in": "r²SCAN", "starting_structure": "a measured one from the Crystallography Open Database"}, "values": {"stable_charges": null, "transition_levels": null}, "ground_state": {"method": "r²SCAN", "program": "our DFT code", "energy_above_hull_meV_per_atom": 0, "magnetic_order": "none"}, "notes_on_the_results": {"notes": ["VASP then ran DD-RSH-CAM on five of the defect's structures and on the perfect cell, with the atoms held. Those are the states that were stable in r²SCAN or might become so, and the hybrid hasn't tested any other charge. The valence-band top is the perfect cell's highest level, moved by r²SCAN's step from its k-point to the true top, and the gap of 5.2 eV is DD-RSH-CAM's by our DFT code. DD-RSH-CAM's share of exact exchange falls from 100% at short range to 23% at long range, which is the inverse of the crystal's electronic permittivity, and is half way between at 0.3 Å.", "Its levels in DD-RSH-CAM aren't settled, since the exact exchange reaches too far for a supercell of this shape.", "Counting from the valence-band top, the study from r²SCAN's energies, in HSE06's gap of 4.1 eV, has (+3/+2) at 1.09 eV; (+2/+1) at 1.10 eV; (+1/0) at 1.12 eV; (0/−1) at 1.61 eV. That puts (+3/+2) 3.00 eV, (+2/+1) 2.98 eV, (+1/0) 2.96 eV and (0/−1) 2.47 eV below HSE06's conduction-band bottom.", "These further numbers aren't settled. By DD-RSH-CAM's own states, at +3, +2, +1, 0 and −1, (+3/0) lies 2.16 eV above the valence-band top, and (0/−1) lies 2.49 eV below the conduction-band bottom."]}, "run_times": {"this_property": ["Our DFT code, r²SCAN DFPT permittivity and Born charges with their ground state (48 atoms, 16 k-points, further k-points of its own for the field's response): 76 s on 16 vCPUs (AMD EPYC).", "Our DFT code, RPA@r²SCAN dielectric matrix at one q-point with its ground state (48 atoms, 2 k-points, 3,063 empty bands, 100 eV screening cutoff): 5.1 min on 16 vCPUs (AMD EPYC).", "Our DFT code, DD-RSH-CAM single point (48 atoms, 16 k-points): 3.6 min on 32 vCPUs (AMD EPYC).", "Our DFT code, DD-RSH-CAM's screened stand-in single point with band energies (48 atoms, 16 k-points, bands at 1 k-point): 4.5 min on 32 vCPUs (AMD EPYC).", "Our DFT code, r²SCAN single point (48 atoms, 16 k-points): 24 s on 4 vCPUs (AMD EPYC).", "Our DFT code, HSE06 single point with band energies (48 atoms, 16 k-points, bands at 1 k-point): 5.1 min on 32 vCPUs (AMD EPYC).", "Our DFT code, r²SCAN single point with band energies (48 atoms, 36 k-points, bands at 4 k-points): 16 s on 16 vCPUs (AMD EPYC).", "Our DFT code, r²SCAN DFPT Γ-point phonons, permittivity and Born charges with their ground state (48 atoms, 16 k-points, further k-points of its own for the field's response): 3.8 min on 16 vCPUs (AMD EPYC).", "pydefect, finite-size charge corrections, 25 runs: 2 to 3 s each on 4 vCPUs, summing to 64 s.", "Its runs, timed or not, include those on the perfect crystal, and the semilocal search for the defect's structures."]}}